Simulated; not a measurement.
{"formula": "La8AuGe5", "space_group": "I-4", "property": "electric field gradients and quadrupole couplings", "method": {"name": "r²SCAN", "program": "dft", "known_error": "These runs use's own PAW data, which differ from the ground state's."}, "notes": ["The gradients are for atoms at rest. Vzz is the tensor's principal value of largest size. A coupling is the size of eQVzz/h, for the isotope's tabulated quadrupole moment Q (Stone, IAEA, INDC(NDS)-0833, 2021). A site's number counts its element's sites in the structure's order.", "Spin–orbit coupling is left out, which can move the gradients at and beside Au. In our tests it moved some heavy elements' by next to nothing, and Bi's in Bi₂Se₃ by over half.", "At La1, La2, Ge1 and Ge2, a coarser mesh of k-points may change the gradient by up to a quarter, or by 0.04 × 10²¹ V/m² where it is small."], "caution": "Some of these results are doubtful; see the notes after them.", "structure": {"cell": {"a": 9.317, "c": 9.496}, "sites": [["La", "8g", 0.0682, 0.3182, 0.9412], ["La", "8g", 0.0707, 0.1857, 0.3143], ["Au", "2a", 0, 0, 0], ["Ge", "2c", 0, 0.5, 0.25], ["Ge", "8g", 0.1244, 0.2507, 0.6262]], "relaxed_in": "r²SCAN", "starting_structure": "a calculated one from the Alexandria database"}, "values": {"sites": {"La1": {"Vzz_1e21_V_per_m2": -9.2, "asymmetry": 0.48, "isotope": "139La", "quadrupole_coupling_size_MHz": 45.8, "highest_NQR_line_MHz": 9.59}, "La2": {"Vzz_1e21_V_per_m2": 6.5, "asymmetry": 0.91, "isotope": "139La", "quadrupole_coupling_size_MHz": 32.4, "highest_NQR_line_MHz": 6.33}, "Au": {"Vzz_1e21_V_per_m2": -38.7, "asymmetry": 0.0, "Vzz_axis": "along c", "isotope": "197Au", "quadrupole_coupling_size_MHz": 512, "highest_NQR_line_MHz": 256}, "Ge1": {"Vzz_1e21_V_per_m2": 4.72, "asymmetry": 0.0, "isotope": "73Ge", "quadrupole_coupling_size_MHz": 22.4, "highest_NQR_line_MHz": 3.73}, "Ge2": {"Vzz_1e21_V_per_m2": 3.22, "asymmetry": 0.83, "isotope": "73Ge", "quadrupole_coupling_size_MHz": 15.3, "highest_NQR_line_MHz": 2.4}}}, "ground_state": {"method": "r²SCAN", "program": "dft", "energy_above_hull_meV_per_atom": 26, "magnetic_order": "none"}, "notes_on_the_results": {"notes": ["By Löwdin's projections in the DFT code, Au's d orbitals hold 9.58 electrons, and dxy + dx²−y² − (dxz + dyz)/2 − dz² is −0.03, with z along the axis of Vzz. These counts move charge from anions to cations, so they compare only between sites with like neighbours, and to about 0.03 electron. A positive imbalance makes Vzz more positive, but uneven p orbitals, which aren't counted, often outweigh it.", "The gradient at Au is less sure than the known error says. Those of linear gold(I) were 11 to 38% too small, and those of square-planar gold(III) up to 1.9 mm/s off, most of all where the measured one is near zero.", "Where the asymmetry is near 1, Vzz's sign and axis say little."]}, "run_times": {"this_property": ["r²SCAN single point with electric field gradients (14 atoms, 500 k-points): 6.5 min on 4 vCPUs (Intel Xeon).", "r²SCAN single point with electric field gradients on a coarser k-mesh as a check (14 atoms, 6×6×6 k-mesh): 77 s on 4 vCPUs (Intel Xeon).", "r²SCAN single point (14 atoms, 6×6×6 k-mesh): 31 s on 16 vCPUs (AMD EPYC).", "Together these used 39 vCPU-minutes."]}}